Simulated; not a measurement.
{"formula": "Nb2CSe2", "space_group": "R-3m", "property": "Bader charges", "method": {"name": "r²SCAN+rVV10, with Bader's analysis of the density", "program": "our DFT code", "known_error": "In our tests on over 100 crystals, our DFT code's and VASP's mean charges of an element differed by 0.01 e in the median, and by about 0.3 e at most, in perchlorates, where our DFT code's match a calculation with all the electrons."}, "notes": ["A Bader charge is not an oxidation state: in a salt it's usually smaller, and in an alloy it also counts how the atoms share the space.", "Our own script averages the atoms' charges, and gives any maximum of the density on a bond between two like atoms of a non-metal or metalloid to those atoms.", "Electrons between the atoms, as in an electride, count as an atom's unless the density has a maximum there."], "caution": "The crystal's structure or ground state is in some doubt; see the notes after the results.", "structure": {"cell": {"a": 3.326, "c": 27.357}, "sites": [["Nb", "6c", 0, 0, 0.3757], ["C", "3a", 0, 0, 0], ["Se", "6c", 0, 0, 0.2257]], "relaxed_in": "r²SCAN+rVV10", "starting_structure": "a calculated one from the Alexandria database"}, "values": {"mean_charges_e": {"Nb": 1.66, "C": -1.89, "Se": -0.71}, "mean_basin_volumes_Å3": {"Nb": 12.0, "C": 12.2, "Se": 25.6}}, "ground_state": {"method": "r²SCAN+rVV10", "program": "our DFT code", "energy_above_hull_meV_per_atom": 12, "magnetic_order": "none"}, "notes_on_the_results": {"notes": ["The remaining notes are on the crystal's structure and ground state.", "The crystal's relaxation moved far from the starting structure.", "The crystal's relaxation began in space group C2/m with 5 atoms in the primitive cell, and ended within 0.03 Å of the higher symmetry of space group R-3m.", "The crystal lies 12 meV per atom above another structure of this formula, one from our own calculations in space group P3m1."]}, "run_times": {"this_property": ["Our DFT code, r²SCAN+rVV10 single point with Bader charges (5 atoms, 1,125 k-points): 12 s on 16 vCPUs (Intel Xeon)."]}}